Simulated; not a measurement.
{"material": "amorphous SiO₂/largely crystalline HfO₂ with an oxide layer of 75% Po and 25% Dy", "family": "dipole layers between amorphous silica and largely crystalline hafnia", "design": {"dopant": "Dy", "codopant": "Po", "share": 75}, "added_cations_1e14_per_cm2": {"Dy": 1.81, "Po": 5.44}, "method": "Learned potentials made this structure. NEP89 quenched the two films, and PET-MAD relaxed them, and then, with every mass set to 25 u, melted the middle of the stack at 5000 K, held it at 3200 K for 4.5 ps, cooled it to 1400 K in 9 ps and then to 100 K, and relaxed it. r²SCAN in our DFT code at 500 eV (PAW, Γ point, dipole correction) then relaxed it for up to 12 steps, towards 0.12 eV/Å. Atoms tagged 0 stayed where the potentials put them, and those tagged 2 moved as one body. The undoped stacks' and crystalline oxides' values were calculated beforehand in our DFT code, with the same PAW files. A threshold shift is the vacuum step of a blank, which is the same stack with a layer of HfO₂, less this stack's. The learned potential is poor for open 4f shells, so it melted Y in place of Dy, and only the DFT relaxation tells the two apart. There Dy is trivalent, with its 4f electrons held in the core, so their levels are left out of the gap.", "check_against_measurements": "This method missed its check: for six elements, differences between mean shifts were 0.32 V off, where 0.25 was allowed and predicting no change gives 0.44. That supports a large change's direction, and not its size. The other quantities are unchecked. Measured with Dy alone, in other stacks: about −0.25 V from a 1 nm cap, of which an unknown share reached the interface (Van Elshocht et al., Journal of Vacuum Science and Technology B 27, 209, 2009). No measured shift was compared for Po.", "limits": "There is no silicon channel, gate metal or fixed charge, and the layer was put at the interface by hand. The potentials have no explicit long-range electrostatics. PET-MAD's energies favour large dipoles more than r²SCAN's do, so it probably exaggerates differences between layers. The slab's free faces can set its gap. The melt's height is fixed by an assumed volume for each oxide, which the added thickness mostly repeats.", "note": "This is one small glass. Its step scatters from glass to glass by 0.6 to 1.2 V, depending on the layer, so only the mean of many is a prediction. A state's shares are as our DFT code divides it among the atoms, and another division would give other shares.", "caution": "Some of these results are doubtful; see the notes after them.", "zero_of_the_shifts": "The blank only adds HfO₂ to HfO₂, which should shift nothing, yet its vacuum step lies 0.26 ± 0.05 V from that of the stack with no layer, for an unknown cause. So the zero of these shifts is unsure by about that much, and those from the blank were mostly more negative than the measured ones.", "threshold_shift_of_all_cells_V": {"mean": -0.756, "standard_error": 0.068, "cells": 127, "mean_from_the_stack_with_no_layer": -0.495}, "r2SCAN": {"vacuum_step_hafnia_less_silica_eV": -0.57, "slab_gap_eV": 2.347, "highest_filled_state_shares": {"Si": 0.0, "O": 0.95, "Hf": 0.05, "Po": 0.0, "Dy": 0.0}, "lowest_empty_state_shares": {"Si": 0.01, "O": 0.47, "Hf": 0.01, "Po": 0.51, "Dy": 0.01}, "threshold_shift_V": -0.697, "largest_force_left_eV_per_angstrom": 0.2, "dopants": {"Dy": {"effective_coordination_number": 4.64, "oxygen_bond_angstrom": 2.188, "share_of_its_oxygens_on_Si": 0.5, "share_of_its_oxygens_on_Hf": 0.2}, "Po": {"effective_coordination_number": 3.67, "oxygen_bond_angstrom": 2.089, "share_of_its_oxygens_on_Si": 0.38, "share_of_its_oxygens_on_Hf": 0.48}}, "Si_O_Si_bridges": 41, "oxygens_on_one_Si": 14, "O_O_bonds": 0}, "structure_from_the_learned_potentials": {"cell_angstrom": [10.5, 10.5, 30.0], "elements": "Si O Si O O O O O O Si O O Si O O O Si O O O Si O O O Si O O O O O Si O Si Si Si Si Si Si O O O O O Si Si O O O Si O O Si O Si Si O O Si O Si O O O O Si O O O O O Si O O O O Hf O O O O Hf O O Hf O Hf Hf O O O O O Hf O Hf O Hf O Hf Hf Hf O Hf O Hf O Hf O Hf O O Hf O O Hf O Hf O O O O O O Hf Hf Hf Hf O O O O Hf O O O O O O O O O Hf O O O O O O O O O O Po O Po Po O O Po O Po O O Dy Po Dy O", "tags": "11010110011110111000000011111010111100011100100100101001100110111001000112222112122212121111211211121212221122211211221112111221122222221111221211111111111111111111111", "positions_angstrom": [[7.558, 9.598, 14.874], [9.75, 6.444, 15.724], [9.562, 9.841, 6.707], [10.191, 7.317, 11.852], [8.583, 8.67, 6.099], [3.388, 9.801, 15.315], [10.429, 1.379, 11.868], [3.155, 3.699, 8.262], [9.185, 4.072, 6.002], [3.802, 5.894, 11.676], [3.31, 0.31, 10.022], [9.248, 8.876, 9.992], [7.805, 8.09, 9.897], [2.905, 9.26, 7.994], [4.107, 8.353, 9.98], [4.888, 1.852, 11.676], [2.887, 9.318, 9.562], [1.441, 1.63, 7.697], [7.373, 2.01, 6.181], [2.531, 6.176, 7.712], [7.741, 3.559, 6.633], [5.068, 5.57, 7.991], [2.299, 7.861, 5.771], [6.284, 1.317, 8.453], [3.816, 0.7, 11.514], [1.457, 2.782, 10.063], [10.448, 6.527, 9.648], [5.91, 3.559, 10.128], [5.906, 1.355, 18.87], [8.574, 0.166, 7.724], [8.161, 6.653, 15.558], [7.752, 3.458, 8.288], [5.122, 8.516, 11.222], [6.94, 2.54, 9.342], [5.514, 3.354, 11.692], [4.691, 0.272, 15.702], [7.122, 0.737, 7.196], [2.515, 6.272, 6.094], [0.587, 4.054, 7.717], [0.724, 8.942, 14.265], [4.061, 6.619, 17.618], [3.485, 5.632, 10.112], [2.121, 0.061, 5.793], [1.067, 1.28, 6.128], [9.475, 6.061, 10.941], [4.037, 5.784, 5.617], [10.129, 0.573, 5.794], [1.475, 8.833, 10.249], [3.575, 5.255, 8.546], [0.416, 9.106, 7.218], [7.879, 1.814, 10.368], [7.108, 8.424, 6.798], [4.753, 1.688, 14.912], [5.492, 5.781, 6.431], [1.964, 9.177, 6.668], [6.633, 8.821, 10.774], [4.509, 9.797, 12.102], [1.657, 3.068, 8.434], [7.347, 8.009, 8.357], [1.245, 2.226, 11.607], [7.98, 6.586, 10.523], [6.373, 9.893, 6.638], [4.923, 7.096, 11.997], [1.372, 3.459, 12.706], [0.091, 8.013, 10.384], [0.985, 2.749, 5.419], [1.237, 5.369, 5.546], [6.74, 3.291, 12.732], [6.233, 7.219, 6.165], [6.572, 4.59, 6.105], [0.334, 4.105, 6.116], [8.817, 10.069, 15.871], [7.51, 1.588, 20.881], [2.288, 8.206, 22.76], [0.525, 3.273, 24.575], [4.037, 7.092, 23.047], [5.783, 5.686, 22.561], [0.6, 1.622, 20.797], [2.646, 3.639, 19.614], [7.541, 0.466, 24.512], [7.598, 8.044, 19.274], [4.033, 3.277, 24.574], [0.532, 0.464, 24.518], [4.031, 1.841, 23.049], [0.549, 6.864, 20.938], [0.537, 7.09, 23.054], [9.192, 5.626, 20.5], [7.529, 3.275, 24.571], [9.313, 6.804, 18.869], [1.42, 4.435, 15.335], [0.971, 0.818, 16.214], [9.228, 9.329, 18.87], [9.28, 4.425, 24.148], [5.216, 4.487, 15.633], [4.074, 2.3, 18.68], [2.276, 0.429, 22.563], [9.236, 0.233, 20.386], [6.052, 6.621, 19.212], [2.242, 10.072, 17.123], [2.279, 4.424, 24.148], [4.346, 7.81, 19.262], [5.781, 2.957, 22.753], [7.373, 2.76, 18.998], [4.03, 5.716, 24.515], [0.527, 1.839, 23.046], [4.044, 8.524, 24.575], [5.687, 5.509, 17.614], [7.575, 9.564, 20.715], [5.782, 4.426, 24.142], [7.537, 8.525, 24.573], [5.788, 8.209, 22.752], [0.418, 8.123, 19.128], [2.168, 1.028, 18.73], [9.28, 5.685, 22.568], [2.112, 5.492, 20.408], [4.167, 9.404, 20.816], [9.29, 9.677, 24.144], [9.291, 8.207, 22.76], [7.489, 3.675, 17.12], [5.863, 9.135, 18.907], [2.571, 8.999, 18.937], [0.542, 8.522, 24.581], [9.182, 1.729, 18.918], [5.835, 0.092, 20.462], [2.456, 10.441, 20.526], [7.532, 1.841, 23.042], [5.79, 9.674, 24.144], [6.104, 9.994, 15.514], [3.153, 3.132, 17.0], [5.785, 0.432, 22.561], [7.528, 5.718, 24.52], [7.537, 7.092, 23.048], [4.034, 0.466, 24.517], [2.278, 2.953, 22.763], [9.286, 0.432, 22.557], [2.274, 5.681, 22.565], [0.292, 4.313, 20.39], [0.566, 9.606, 20.566], [3.701, 6.691, 20.784], [7.82, 7.039, 20.982], [0.531, 5.714, 24.525], [2.289, 9.675, 24.149], [4.001, 1.473, 20.69], [9.279, 2.959, 22.755], [2.486, 6.381, 12.482], [4.154, 0.546, 17.228], [7.707, 7.99, 14.705], [0.927, 8.54, 17.15], [2.456, 1.228, 12.208], [1.553, 6.332, 18.689], [4.443, 4.48, 12.211], [2.787, 7.078, 15.134], [7.083, 3.483, 15.095], [7.742, 5.339, 14.6], [10.462, 4.617, 13.68], [3.398, 3.47, 15.08], [9.294, 2.993, 14.164], [9.517, 4.629, 11.633], [0.712, 2.743, 19.087], [7.909, 4.289, 20.008], [2.6, 8.277, 13.64], [5.382, 3.827, 18.714], [7.899, 10.461, 13.544], [8.379, 1.742, 12.317], [10.322, 0.26, 14.649], [1.284, 6.415, 16.522], [7.246, 6.653, 16.896]]}, "structure_after_r2SCAN": {"cell_angstrom": [10.5, 10.5, 30.0], "elements": "Si O Si O O O O O O Si O O Si O O O Si O O O Si O O O Si O O O O O Si O Si Si Si Si Si Si O O O O O Si Si O O O Si O O Si O Si Si O O Si O Si O O O O Si O O O O O Si O O O O Hf O O O O Hf O O Hf O Hf Hf O O O O O Hf O Hf O Hf O Hf Hf Hf O Hf O Hf O Hf O Hf O O Hf O O Hf O Hf O O O O O O Hf Hf Hf Hf O O O O Hf O O O O O O O O O Hf O O O O O O O O O O Po O Po Po O O Po O Po O O Dy Po Dy O", "tags": "11010110011110111000000011111010111100011100100100101001100110111001000112222112122212121111211211121212221122211211221112111221122222221111221211111111111111111111111", "positions_angstrom": [[7.906, 9.775, 14.803], [9.991, 6.517, 15.503], [9.562, 9.841, 6.707], [10.275, 7.174, 11.821], [8.583, 8.67, 6.099], [3.77, 9.744, 15.347], [10.629, 1.41, 11.947], [3.155, 3.699, 8.262], [9.185, 4.072, 6.002], [3.855, 5.852, 11.676], [3.425, 0.261, 10.026], [9.402, 8.729, 9.921], [7.938, 7.975, 9.852], [2.905, 9.26, 7.994], [4.281, 8.342, 9.899], [5.046, 1.808, 11.696], [3.0, 9.269, 9.557], [1.441, 1.63, 7.697], [7.373, 2.01, 6.181], [2.531, 6.176, 7.712], [7.741, 3.559, 6.633], [5.068, 5.57, 7.991], [2.299, 7.861, 5.771], [6.284, 1.317, 8.453], [3.974, 0.658, 11.501], [1.532, 2.764, 10.061], [10.65, 6.399, 9.635], [5.935, 3.546, 10.122], [6.287, 1.39, 18.856], [8.574, 0.166, 7.724], [8.401, 6.796, 15.416], [7.752, 3.458, 8.288], [5.266, 8.456, 11.173], [6.96, 2.526, 9.339], [5.606, 3.341, 11.699], [4.995, 0.336, 15.679], [7.122, 0.737, 7.196], [2.515, 6.272, 6.094], [0.587, 4.054, 7.717], [1.056, 9.032, 14.081], [4.494, 6.687, 17.612], [3.495, 5.626, 10.118], [2.121, 0.061, 5.793], [1.067, 1.28, 6.128], [9.614, 5.91, 10.872], [4.037, 5.784, 5.617], [10.129, 0.573, 5.794], [1.63, 8.718, 10.296], [3.575, 5.255, 8.546], [0.416, 9.106, 7.218], [7.942, 1.83, 10.35], [7.108, 8.424, 6.798], [4.898, 1.737, 14.85], [5.492, 5.781, 6.431], [1.964, 9.177, 6.668], [6.812, 8.672, 10.817], [4.673, 9.746, 12.055], [1.657, 3.068, 8.434], [7.347, 8.009, 8.357], [1.444, 2.234, 11.617], [8.136, 6.436, 10.381], [6.373, 9.893, 6.638], [4.983, 7.056, 11.963], [1.644, 3.483, 12.671], [0.241, 7.882, 10.379], [0.985, 2.749, 5.419], [1.237, 5.369, 5.546], [6.844, 3.37, 12.718], [6.233, 7.219, 6.165], [6.572, 4.59, 6.105], [0.334, 4.105, 6.116], [9.213, 10.144, 15.782], [7.902, 1.644, 20.845], [2.685, 8.239, 22.755], [0.922, 3.306, 24.57], [4.434, 7.125, 23.042], [6.18, 5.719, 22.556], [0.994, 1.651, 20.803], [3.045, 3.664, 19.636], [7.938, 0.499, 24.507], [8.012, 8.101, 19.276], [4.43, 3.31, 24.569], [0.929, 0.496, 24.513], [4.428, 1.874, 23.044], [0.946, 6.896, 20.924], [0.934, 7.122, 23.049], [9.593, 5.662, 20.494], [7.926, 3.308, 24.566], [9.735, 6.825, 18.825], [1.607, 4.465, 15.312], [1.392, 0.836, 16.096], [9.649, 9.375, 18.886], [9.676, 4.458, 24.144], [5.492, 4.536, 15.659], [4.456, 2.352, 18.699], [2.672, 0.462, 22.559], [9.637, 0.287, 20.391], [6.471, 6.665, 19.212], [2.59, 10.1, 17.141], [2.676, 4.457, 24.144], [4.749, 7.852, 19.261], [6.178, 2.99, 22.749], [7.774, 2.781, 18.966], [4.427, 5.749, 24.51], [0.924, 1.872, 23.042], [4.44, 8.557, 24.57], [6.102, 5.59, 17.62], [7.981, 9.62, 20.712], [6.179, 4.459, 24.138], [7.934, 8.558, 24.568], [6.185, 8.242, 22.747], [0.827, 8.16, 19.169], [2.507, 1.046, 18.722], [9.677, 5.718, 22.563], [2.51, 5.514, 20.418], [4.561, 9.441, 20.805], [9.687, 9.71, 24.14], [9.688, 8.24, 22.755], [7.874, 3.77, 17.051], [6.272, 9.178, 18.908], [2.947, 9.022, 18.93], [0.939, 8.555, 24.576], [9.599, 1.783, 18.891], [6.233, 0.132, 20.46], [2.846, 10.474, 20.541], [7.929, 1.874, 23.038], [6.187, 9.707, 24.139], [6.477, 10.201, 15.476], [3.412, 3.187, 17.036], [6.182, 0.465, 22.556], [7.925, 5.751, 24.516], [7.934, 7.125, 23.043], [4.431, 0.499, 24.512], [2.675, 2.986, 22.758], [9.683, 0.465, 22.552], [2.67, 5.714, 22.56], [0.685, 4.339, 20.387], [0.969, 9.636, 20.59], [4.096, 6.72, 20.758], [8.236, 7.081, 20.96], [0.928, 5.747, 24.521], [2.686, 9.708, 24.144], [4.383, 1.507, 20.666], [9.676, 2.992, 22.75], [2.588, 6.364, 12.548], [4.499, 0.63, 17.204], [7.974, 8.161, 14.596], [1.27, 8.584, 17.136], [2.626, 1.194, 12.213], [1.948, 6.34, 18.679], [4.5, 4.443, 12.205], [2.956, 7.014, 15.21], [7.41, 3.643, 15.06], [7.856, 5.513, 14.493], [10.821, 4.72, 13.642], [3.708, 3.53, 15.146], [9.551, 3.182, 14.194], [9.66, 4.501, 11.605], [1.104, 2.79, 19.106], [8.324, 4.338, 19.915], [2.915, 8.228, 13.735], [5.763, 3.858, 18.656], [8.238, 10.692, 13.511], [8.605, 1.992, 12.263], [10.693, 0.335, 14.571], [1.403, 6.422, 16.567], [7.592, 6.787, 16.816]]}, "notes_on_the_results": {"known_limit": "Where our DFT code holds a lanthanide's 4f shell in the core, it uses pslibrary's PAW files with an added f projector. That projector was set by agreement with VASP, so a repeat in VASP isn't wholly independent. "}, "run_times": ["melt and quench of 2 cells with the learned potential PET-MAD, 64 runs (167 atoms): 2,096 to 4,806 s each on 4 vCPUs (AMD EPYC, Intel Xeon).", "r²SCAN relaxation in our DFT code, 128 runs (167 atoms): 538 to 2,374 s each on 16 vCPUs (AMD EPYC, Intel Xeon).", "HSE06 single point in our DFT code, 4 runs (167 atoms): 766 to 1,958 s each on 16 vCPUs (AMD EPYC, Intel Xeon)."]}